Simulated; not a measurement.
{"title": "On fluorinated monoclinic HfO₂(-111), with 18.3 F per nm², Zn(CH₃)₂ hands one CH₃ to one Hf atom, and leaves with one of the surface's halogen atoms", "sort": "barrier of a ligand exchange", "process": "A model of a step in thermal atomic layer etching. Materials and reagents are varied systematically, so this pair needn't be a known or workable etch.", "equation": "F* + Zn(CH₃)₂ → CH₃* + ZnF(CH₃)", "notation": "A star marks what is bound to the surface. Each gas is the one written molecule, though some would condense or form dimers, as those of Al and Ga do strongly.", "surface": "fluorinated monoclinic HfO₂(-111), with 18.3 F per nm². The reacting atom is one of the top Hf atoms, chosen for its bonds to F. It starts with 5 F and 3 O as neighbours, of which 1 F is terminal. Only paths that hand the ligand to that atom were searched.", "series": [{"series": "On fluorides and fluorinated surfaces, Zn(CH₃)₂ hands one CH₃ to a metal atom, and leaves with one of the surface's halogen atoms", "what_changes": "the surface", "here": "fluorinated monoclinic HfO₂(-111), with 18.3 F per nm²"}, {"series": "On surfaces of HfO₂ that end in a halide, Zn(CH₃)₂ hands one CH₃ to a metal atom, and leaves with one of the surface's halogen atoms", "what_changes": "the face or the site", "here": "fluorinated monoclinic HfO₂(-111), with 18.3 F per nm²"}, {"series": "On fluorinated monoclinic HfO₂(-111), with 18.3 F per nm², a reagent hands one CH₃ to one Hf atom, and leaves with one of the surface's halogen atoms", "what_changes": "the reagent", "here": "Zn(CH₃)₂"}, {"series": "On fluorinated monoclinic HfO₂(-111), with 18.3 F per nm², ZnL₂ hands one L to one Hf atom, and leaves with one of the surface's halogen atoms", "what_changes": "the ligand L", "here": "CH₃"}], "method": {"slab": "The slab was cut from the bulk crystal, with 3 trilayers, of which the lowest is held. Some of the top layer's O were each exchanged for two F, at places that were sought with the learned potential PET-MAD and ranked in r²SCAN+rVV10. That layer is an oxyfluoride, with about a quarter of the F below the surface. Its back has the same ending, which is held too. For this record DFT relaxed all but the 48 held atoms of the slab's 132 (Hf₃₆O₄₈F₄₈), in a periodic cell of 11.87 by 12.09 Å at 114° (1.31 nm²) that is 27.5 Å high.", "dft": "Plane-wave PAW DFT, with a cutoff of 570 eV (around which the plane waves fade out), the Γ point alone, Gaussian smearing of 0.02 eV and a dipole correction. Each gas is one molecule in a box, at the same cutoff. Structures were converged on r²SCAN+rVV10's own forces, to 0.03 eV/Å unless a doubt says otherwise, by our optimiser, in which a learned potential only chooses the next point. Each energy is then a single point with a search for lower electronic states, magnetic ones included. The values in HSE06-D3(BJ), rev-vdW-DF2, RPBE and ωB97M-V are such single points on r²SCAN+rVV10's structures, and not those methods' own minima or saddles. RPBE has no dispersion term, so can put a state that dispersion binds, as it does a large adsorbed molecule, far too high.", "search": "Paths were searched with the potential PET-MAD (PET-MAD-S 1.6, learned from r²SCAN without spin), with D3(BJ) added. From 30 choices of reacting atoms it relaxed 210 poses with the bonds half made, tried to climb from 37 of them to saddles, and drove the bonds from 20 other starts, and found 29 paths, repeats included. The choices were of these sorts: Zn goes to a terminal F of the same Hf atom; Zn goes to a terminal F that isn't bonded to that Hf atom; Zn goes to a bridging F of the same Hf atom; Zn goes to a bridging F that isn't bonded to that Hf atom. 3 of the lowest paths were then tried in DFT. The record gives one that runs downhill from the gas if there is one, and otherwise the lowest, preferring those without side reactions. Each saddle has a negative curvature in DFT, and was followed down on both sides. A lower path, or another reaction altogether, may exist. Any barrier between the gas and the path's start wasn't searched for in DFT. Where a path's products lie above its saddle, it was ranked mostly by their energy in the potential. The potential also searched for deeper bound states, from about 30 starts in which the ligand had already passed.", "zero_point_terms": "They are harmonic, from the vibrations of 11 atoms at and around the reacting bonds, with all the others held.", "warnings": "The optimiser's points go through the program's interface for dynamics, which can warn of a trajectory's energy whenever the search jumps to an unrelated structure. A real change of electronic state at a given structure shows against its single point, and is then listed as a doubt."}, "known_errors": ["This sort missed our check against the temperatures at which chlorosilanes begin to exchange Cl for F on fluoride powders, which tests only an order. Over 14 cases, the path's highest point over the free reagent in r²SCAN+rVV10 put 16 of 22 like pairs (73%) in the measured order, where the mark was 75% and chance gives 50%. No other reagent or sort of surface was tested. Si(CH₃)₄, which doesn't react, lay above SiCl₄ on 5 of the 5 fluorides that have both values, where the mark was 5 of 6. No single step's measured barrier was found.", "A search with twice the effort and another seed led DFT to a highest saddle or a product over 0.1 eV lower in 8 of 28 repeated cases (by up to 1.19 eV), and to another sort of outcome in 3. On bare oxides alone, it found a lower one in 4 of 7. A finer k-mesh changed 14 cases' energies by 0.003 eV on average (0.4% of their mean size), and by at most 0.01.", "Molecules and crystals passed our check of the changes between like cases, against measured or tabulated enthalpies, which include the vibrations that these energies lack. r²SCAN+rVV10's mean errors, with their shares of the enthalpies' mean size, were 0.17 eV (5%) for 19 sublimations of halides, 0.10 eV (9%) for 13 gaseous dimers and adducts, 0.31 eV (33%) for 9 gas reactions that each exchange two to four F for Cl (half of it from InF₃ alone) and 0.33 eV (35%) for 4 reactions that form gaseous acetylacetonates. In the first two groups its values mostly lie above the enthalpies. On r²SCAN+rVV10's structures the four shares were 4, 8, 50 and 52% in HSE06-D3(BJ); 11, 10, 39 and 46% in rev-vdW-DF2; 43, 42, 41 and 53% in RPBE; 4, 5, 35 and 24% in ωB97M-V.", "Energies are electronic ones, extrapolated to no smearing, with no zero-point, thermal or entropy terms and no spin–orbit coupling. They hold for this slab and coverage, and the slab's size wasn't varied for this case."], "doubts": ["Some of these results are doubtful; see the notes after them."], "reacting_bonds": {"site_and_mechanism": "Zn goes to a terminal F of the same Hf atom", "bonds_to_form": ["C138–Hf112", "Zn133–F131"], "bonds_to_break": ["Zn133–C138"], "bonds_free_to_break_or_stay": ["F131–Hf112"]}, "outcome": "One saddle was found on the path. This path's largest rise is from intermediate 1 to the products apart. Off this path, a larger rise is the leaving molecule's desorption (with any later settling of the surface), after the exchange, from the most strongly bound state that a separate search found.", "values": [{"quantity": "barrier", "definition": "The energy of the saddle less that of intermediate 1.", "eV": {"r²SCAN+rVV10": 0.74, "HSE06-D3(BJ)": 0.77, "rev-vdW-DF2": 0.87, "RPBE": 1.08, "ωB97M-V": 0.78}, "agreement": "The slab's 4 methods with dispersion span 0.13 eV, or 18% of r²SCAN+rVV10's value.", "zero_point_term_to_add_eV": {"r²SCAN+rVV10": 0.01}}, {"quantity": "saddle's energy from the gas", "definition": "The energy of the saddle less that of the reactants apart. It's negative where the saddle lies below the gas's level.", "eV": {"r²SCAN+rVV10": 0.28, "HSE06-D3(BJ)": 0.26, "rev-vdW-DF2": 0.57, "RPBE": 1.43, "ωB97M-V": 0.31}, "agreement": "The slab's 4 methods with dispersion agree on the sign, and span 0.31 eV, or 111% of r²SCAN+rVV10's value. RPBE, without dispersion, has the same sign as r²SCAN+rVV10.", "zero_point_term_to_add_eV": {"r²SCAN+rVV10": 0.04}}, {"quantity": "reverse barrier", "definition": "The energy of the saddle less that of the path's end.", "eV": {"r²SCAN+rVV10": 0.69, "HSE06-D3(BJ)": 0.96, "rev-vdW-DF2": 0.89, "RPBE": 1.86, "ωB97M-V": 0.65}, "agreement": "The slab's 4 methods with dispersion span 0.31 eV, or 45% of r²SCAN+rVV10's value.", "zero_point_term_to_add_eV": {"r²SCAN+rVV10": 0.03}}, {"quantity": "largest rise", "definition": "Each method's own largest rise from one state to a later one, between the reactants and the products, among the path's states that it calculated. In r²SCAN+rVV10 it's from intermediate 1 to the products apart.", "eV": {"r²SCAN+rVV10": 1.68, "HSE06-D3(BJ)": 1.84, "rev-vdW-DF2": 1.52, "RPBE": 1.76, "ωB97M-V": 1.65}, "agreement": "The slab's 4 methods with dispersion span 0.32 eV, or 19% of r²SCAN+rVV10's value.", "zero_point_term_to_add_eV": {"r²SCAN+rVV10": -0.02}}, {"quantity": "adsorption energy", "definition": "The energy of intermediate 1 less that of the reactants apart. It's negative where the gas binds, before it reacts. Only places near the reacting sites were searched.", "eV": {"r²SCAN+rVV10": -0.46, "HSE06-D3(BJ)": -0.51, "rev-vdW-DF2": -0.31, "RPBE": 0.35, "ωB97M-V": -0.46}, "agreement": "The slab's 4 methods with dispersion agree on the sign, and span 0.20 eV, or 43% of r²SCAN+rVV10's value. RPBE, without dispersion, has the opposite sign to r²SCAN+rVV10.", "zero_point_term_to_add_eV": {"r²SCAN+rVV10": 0.03}}, {"quantity": "reaction energy", "definition": "The energy of the products apart less that of the reactants apart. It's negative where the step releases energy. The surface after was relaxed from this path's end, and may not be in its lowest form.", "eV": {"r²SCAN+rVV10": 1.23, "HSE06-D3(BJ)": 1.13, "rev-vdW-DF2": 1.19, "RPBE": 1.33, "ωB97M-V": 1.18}, "agreement": "The slab's 4 methods with dispersion agree on the sign, and span 0.10 eV, or 8% of r²SCAN+rVV10's value. RPBE, without dispersion, has the same sign as r²SCAN+rVV10.", "zero_point_term_to_add_eV": {"r²SCAN+rVV10": 0.01}}, {"quantity": "reaction energy before anything leaves", "definition": "The energy of the path's end less that of the reactants apart.", "eV": {"r²SCAN+rVV10": -0.41, "HSE06-D3(BJ)": -0.71, "rev-vdW-DF2": -0.32, "RPBE": -0.43, "ωB97M-V": -0.33}, "agreement": "The slab's 4 methods with dispersion agree on the sign, and span 0.39 eV, or 95% of r²SCAN+rVV10's value. RPBE, without dispersion, has the same sign as r²SCAN+rVV10.", "zero_point_term_to_add_eV": {"r²SCAN+rVV10": 0.01}}, {"quantity": "desorption energy of what leaves", "definition": "The energy of the products apart less that of the path's end. It includes the surface's relaxation afterwards, and no barrier to it was searched for.", "eV": {"r²SCAN+rVV10": 1.63, "HSE06-D3(BJ)": 1.84, "rev-vdW-DF2": 1.52, "RPBE": 1.76, "ωB97M-V": 1.52}, "agreement": "The slab's 4 methods with dispersion agree on the sign, and span 0.32 eV, or 20% of r²SCAN+rVV10's value. RPBE, without dispersion, has the same sign as r²SCAN+rVV10.", "zero_point_term_to_add_eV": {"r²SCAN+rVV10": 0.0}}, {"quantity": "energy of the deepest bound state that a separate search found", "definition": "From the reactants apart. The potential proposed it, and DFT relaxed it. The way into it wasn't calculated. In it the exchange is done, and the molecule that is to leave is still adsorbed. It has the bonds Hf107–F127 2.04, Hf112–C138 2.17, F124–Zn133 2.08, F127–Zn133 2.08, F132–Zn133 2.02 and Zn133–C134 1.91 Å. Hf112 has moved 1.9 Å.", "eV": {"r²SCAN+rVV10": -0.8, "HSE06-D3(BJ)": -1.08, "rev-vdW-DF2": -0.7, "RPBE": -0.87, "ωB97M-V": -0.76}, "agreement": "The slab's 4 methods with dispersion agree on the sign, and span 0.38 eV, or 48% of r²SCAN+rVV10's value. RPBE, without dispersion, has the same sign as r²SCAN+rVV10."}, {"quantity": "rise from that state", "definition": "The energy of the leaving gas and the surface after the step, less that state's. It is the leaving molecule's desorption (with any later settling of the surface), after the exchange, from the most strongly bound state that a separate search found. It matters only if the molecule reaches that state. The other values count from the path's own states.", "eV": {"r²SCAN+rVV10": 2.03, "HSE06-D3(BJ)": 2.22, "rev-vdW-DF2": 1.9, "RPBE": 2.2, "ωB97M-V": 1.94}, "agreement": "The slab's 4 methods with dispersion span 0.32 eV, or 16% of r²SCAN+rVV10's value."}], "rate_constants": {"about": "log₁₀ of rates in s⁻¹ over one saddle at one site, by harmonic transition-state theory. Each takes its method's energies, and r²SCAN+rVV10's quantum vibrations of the atoms that the zero-point terms cover, with those under 50 cm⁻¹ raised to that. The spread is that of the methods with dispersion. It isn't the whole error, since tunnelling, other paths, anharmonic motion and the other atoms' entropy are left out. None is given where a barrier is too low for the theory, or from a molecule that the method binds by under 3kT. They haven't been checked against measurements, and aren't rates of growth or etching.", "tables": [{"of": "From the gas over the saddle. It's for a free site and an ideal gas at 1 Torr, and holds while adsorbed molecules mostly desorb again. None is given where they would mostly fill the site. The products lie above this saddle, so the whole step can be far slower.", "rates": [{"celsius": 150, "log10_per_second": {"r²SCAN+rVV10": -3.2, "HSE06-D3(BJ)": -2.9, "rev-vdW-DF2": -6.6, "RPBE": -16.9, "ωB97M-V": -3.6}, "spread_in_decades": 3.7}, {"celsius": 250, "log10_per_second": {"r²SCAN+rVV10": -2.4, "HSE06-D3(BJ)": -2.2, "rev-vdW-DF2": -5.2, "RPBE": -13.5, "ωB97M-V": -2.7}, "spread_in_decades": 3.0}, {"celsius": 350, "log10_per_second": {"r²SCAN+rVV10": -1.8, "HSE06-D3(BJ)": -1.6, "rev-vdW-DF2": -4.1, "RPBE": -11.1, "ωB97M-V": -2.1}, "spread_in_decades": 2.5}]}, {"of": "From intermediate 1 over the saddle. The molecule can desorb instead, so this doesn't rank gases by how readily they react. The products lie above this saddle, so the whole step can be far slower.", "rates": [{"celsius": 150, "log10_per_second": {"r²SCAN+rVV10": 2.7, "HSE06-D3(BJ)": 2.4, "rev-vdW-DF2": 1.1, "RPBE": null, "ωB97M-V": 2.2}, "spread_in_decades": 1.6}, {"celsius": 250, "log10_per_second": {"r²SCAN+rVV10": 4.4, "HSE06-D3(BJ)": 4.1, "rev-vdW-DF2": 3.1, "RPBE": null, "ωB97M-V": 4.0}, "spread_in_decades": 1.3}, {"celsius": 350, "log10_per_second": {"r²SCAN+rVV10": 5.5, "HSE06-D3(BJ)": 5.3, "rev-vdW-DF2": 4.5, "RPBE": null, "ωB97M-V": 5.2}, "spread_in_decades": 1.0}]}, {"of": "Backwards from the path's end over the saddle. The molecule can desorb instead, so this doesn't rank gases by how readily they react.", "rates": [{"celsius": 150, "log10_per_second": {"r²SCAN+rVV10": 3.0, "HSE06-D3(BJ)": -0.2, "rev-vdW-DF2": 0.6, "RPBE": -10.9, "ωB97M-V": 3.5}, "spread_in_decades": 3.7}, {"celsius": 250, "log10_per_second": {"r²SCAN+rVV10": 4.6, "HSE06-D3(BJ)": 2.0, "rev-vdW-DF2": 2.7, "RPBE": -6.7, "ωB97M-V": 5.0}, "spread_in_decades": 3.0}, {"celsius": 350, "log10_per_second": {"r²SCAN+rVV10": 5.7, "HSE06-D3(BJ)": 3.5, "rev-vdW-DF2": 4.1, "RPBE": -3.8, "ωB97M-V": 6.0}, "spread_in_decades": 2.5}]}]}, "notes": ["Where two minima follow each other on the path, the saddle between them wasn't located. They can differ in conformation or in bonding."], "states": {"about": "All of these are r²SCAN+rVV10's, unless a key names another method. An atom's number is its place in the cell, and a bonded neighbour is any atom within about 1.3 times the sum of the covalent radii, which at a saddle can be a mere contact. Energies count from the surface before the step, with any arriving gas far away. An imaginary wavenumber is from DFT's curvature along a direction that the optimiser's model gave, so its size is a lower limit. Stiff vibrations are the harmonic ones above 1300 cm⁻¹, of the atoms around the reacting bonds alone. A slab's gap and edges are those of the whole thin slab at its k-points, surface states and underside included, so they aren't the material's own. Where a molecule has no bound empty level, its LUMO is a state of its box. The dipole is the whole cell's, and is positive where its positive end is on top.", "in_order": [{"state": "the surface before the step", "is": "a minimum", "lengths_Å": {"F131–Hf112": 1.89}, "bonded_neighbours_Å": {"Hf112": "F131 1.89, F102 2.18, F119 2.21, F122 2.32, F116 2.42, O109 2.02, O89 2.15, O86 2.17", "F131": "Hf112 1.89"}, "bader_charges_e": {"Hf112": 2.82, "F131": -0.67}, "gap_eV": {"r²SCAN+rVV10": 5.26, "HSE06-D3(BJ)": 6.45}, "band_edges_from_the_vacuum_eV": {"r²SCAN+rVV10": {"highest_filled": -9.73, "lowest_empty": -4.48}, "HSE06-D3(BJ)": {"highest_filled": -10.62, "lowest_empty": -4.17}}, "dipole_e_Å": 0.02}, {"state": "the arriving gas", "is": "a molecule of ZnC₂H₆", "lengths_Å": {"Zn133–C138": 1.91}, "bonded_neighbours_Å": {"Zn133": "C138 1.91, C134 1.91", "C138": "H140 1.09, H139 1.09, H141 1.09, Zn133 1.91"}, "bader_charges_e": {"Zn133": 0.8, "C138": -0.37}, "homo_lumo_gap_eV": {"r²SCAN+rVV10": 5.91, "HSE06-D3(BJ)": 6.18}}, {"state": "the path's start", "is": "a minimum", "energy_eV": -0.38, "lengths_Å": {"C138–Hf112": 4.75, "Zn133–F131": 2.81, "Zn133–C138": 1.92, "F131–Hf112": 1.9}}, {"state": "intermediate 1", "is": "a minimum", "energy_eV": -0.46, "lengths_Å": {"C138–Hf112": 4.13, "Zn133–F131": 3.09, "Zn133–C138": 1.92, "F131–Hf112": 1.89}, "bonded_neighbours_Å": {"Hf112": "F131 1.89, F102 2.18, F119 2.21, F122 2.31, F116 2.42, O109 2.01, O89 2.14, O86 2.16", "F131": "Hf112 1.89", "Zn133": "C134 1.92, C138 1.92", "C138": "H140 1.09, H139 1.09, H141 1.10, Zn133 1.92"}, "bader_charges_e": {"Hf112": 2.82, "F131": -0.68, "Zn133": 0.84, "C138": -0.36}, "gap_eV": {"r²SCAN+rVV10": 2.03, "HSE06-D3(BJ)": 2.83}, "dipole_e_Å": 0.07}, {"state": "the saddle", "is": "a saddle", "energy_eV": 0.28, "lengths_Å": {"C138–Hf112": 2.42, "Zn133–F131": 2.01, "Zn133–C138": 2.18, "F131–Hf112": 2.02}, "angles_deg": {"Zn133–C138–Hf112": 84, "F131–Hf112–C138": 74, "C138–Zn133–F131": 79, "Hf112–F131–Zn133": 100}, "imaginary_wavenumber_per_cm": 44, "bonded_neighbours_Å": {"Hf112": "F131 2.02, F119 2.17, F122 2.17, F102 2.31, F116 2.42, O109 2.04, O89 2.39, O86 2.41, C138 2.42", "F131": "Zn133 2.01, Hf112 2.02", "Zn133": "C134 1.91, C138 2.18, F131 2.01", "C138": "H140 1.09, H141 1.10, H139 1.11, Zn133 2.18, Hf112 2.42"}, "bader_charges_e": {"Hf112": 2.74, "F131": -0.73, "Zn133": 1.04, "C138": -0.55}, "gap_eV": {"r²SCAN+rVV10": 3.54, "HSE06-D3(BJ)": 4.39}, "dipole_e_Å": 0.44, "other_bonds_since_the_reactants": "Hf107–F124 parted"}, {"state": "the path's end", "is": "a minimum", "energy_eV": -0.41, "lengths_Å": {"C138–Hf112": 2.13, "Zn133–F131": 2.15, "Zn133–C138": 4.91, "F131–Hf112": 1.95}, "bonded_neighbours_Å": {"Hf112": "F131 1.95, F122 2.02, F119 2.07, O109 2.07, C138 2.13", "F131": "Hf112 1.95, Zn133 2.15", "Zn133": "C134 1.91, F126 2.03, F129 2.04, F131 2.15", "C138": "H140 1.09, H141 1.09, H139 1.10, Hf112 2.13"}, "bader_charges_e": {"Hf112": 2.66, "F131": -0.74, "Zn133": 1.13, "C138": -0.54}, "gap_eV": {"r²SCAN+rVV10": 3.55, "HSE06-D3(BJ)": 4.43}, "dipole_e_Å": 0.51, "other_bonds_since_the_reactants": "F126–Zn133 and F129–Zn133 formed, and O86–Hf112, O89–Hf112, F102–Hf112, Hf106–F125, Hf107–F124, Hf108–F126, Hf112–F116 and Hf113–F123 parted"}, {"state": "the surface after the step", "is": "a minimum", "lengths_Å": {"C138–Hf112": 2.19}, "stiff_vibrations_per_cm": [1420, 1425, 2995, 3076, 3120], "bonded_neighbours_Å": {"Hf112": "O109 2.01, O89 2.18, O86 2.22, F102 2.18, F119 2.21, F122 2.33, F116 2.37, C138 2.19", "C138": "H139 1.09, H141 1.09, H140 1.10, Hf112 2.19"}, "bader_charges_e": {"Hf112": 2.67, "C138": -0.5}, "gap_eV": {"r²SCAN+rVV10": 3.06, "HSE06-D3(BJ)": 4.01}, "band_edges_from_the_vacuum_eV": {"r²SCAN+rVV10": {"highest_filled": -7.38, "lowest_empty": -4.32}, "HSE06-D3(BJ)": {"highest_filled": -8.01, "lowest_empty": -4.0}}, "dipole_e_Å": 0.14}, {"state": "the leaving gas", "is": "a molecule of ZnCH₃F", "lengths_Å": {"Zn133–F131": 1.73}, "stiff_vibrations_per_cm": [1451, 1452, 3042, 3125, 3125], "bonded_neighbours_Å": {"F131": "Zn133 1.73", "Zn133": "F131 1.73, C134 1.89"}, "bader_charges_e": {"F131": -0.72, "Zn133": 1.01}, "homo_lumo_gap_eV": {"r²SCAN+rVV10": 6.91, "HSE06-D3(BJ)": 7.41}}]}, "structures": {"about": "Positions in Å of the reacting groups and the atoms that hold them, with the vacuum along +z. The minima and saddles are r²SCAN+rVV10's. The slab is periodic in its plane, so two bonded atoms may be printed a cell apart.", "the path's start": "Hf112 -1.41 3.30 15.03; F126 0.18 6.53 16.00; F129 1.75 4.43 16.24; F131 -1.09 3.82 16.82; Zn133 0.88 3.90 18.82; C134 0.45 5.74 19.13; H135 -0.57 5.96 18.79; H136 0.51 6.01 20.19; H137 1.13 6.41 18.59; C138 1.38 2.05 18.66; H139 1.70 1.64 19.62; H140 0.55 1.44 18.30; H141 2.22 1.91 17.96", "the saddle": "Hf112 -1.43 3.27 15.37; F126 0.21 6.66 15.99; F129 1.84 4.52 16.28; F131 -0.75 4.44 16.86; Zn133 0.15 3.05 18.00; C134 1.67 2.85 19.13; H135 2.06 3.83 19.41; H136 1.44 2.29 20.03; H137 2.45 2.32 18.58; C138 -1.65 1.98 17.41; H139 -1.75 2.40 18.43; H140 -2.70 1.71 17.26; H141 -1.13 1.02 17.50", "the path's end": "Hf112 -1.52 2.77 16.50; F126 -0.32 6.89 16.39; F129 1.69 4.87 16.32; F131 -0.82 4.41 17.29; Zn133 0.70 5.85 17.80; C134 1.21 6.27 19.60; H135 1.39 7.34 19.68; H136 0.42 5.98 20.29; H137 2.12 5.74 19.86; C138 -1.79 1.64 18.29; H139 -2.11 2.31 19.10; H140 -2.55 0.87 18.16; H141 -0.86 1.15 18.59", "the deeper bound state": "Hf107 -4.20 1.98 14.49; O109 -2.28 1.52 14.82; Hf112 -1.57 2.34 16.64; F119 0.40 2.04 15.90; F122 -3.41 3.18 16.20; F124 -6.86 2.97 16.56; F125 -1.27 0.07 16.52; F127 -4.70 1.08 16.25; F131 -0.91 4.05 17.07; F132 -7.24 0.25 16.87; Zn133 -6.00 1.54 17.80; C134 -5.63 1.85 19.65; H135 -6.57 1.91 20.21; H136 -5.02 1.05 20.07; H137 -5.09 2.80 19.77; C138 -2.08 1.69 18.64; H139 -2.48 2.51 19.25; H140 -1.17 1.32 19.13; H141 -2.81 0.87 18.65"}, "notes_on_the_results": {"doubts": ["The highest saddle lies 0.8 eV above the top of the potential's best path. Either the potential is that far off here, or DFT has lost a lower route."]}, "run_times": ["search for a molecule's low forms with the learned potential OrbMol-v2, 2 runs (6 to 9 atoms): 13 to 14 s each on 8 vCPUs (AMD EPYC, Intel Xeon).", "search for the step's paths with the learned potential PET-MAD and D3(BJ) (141 atoms): 8,368 s on 16 vCPUs (Intel Xeon).", "r²SCAN+rVV10 relaxation, with the learned potential PET-MAD choosing the steps, 12 runs (132 to 141 atoms): 49 to 673 s each on 16 vCPUs (AMD EPYC, Intel Xeon).", "r²SCAN+rVV10 single point, with a search for lower electronic states, 16 runs (132 to 141 atoms): 105 to 501 s each on 16 vCPUs (AMD EPYC, Intel Xeon, Intel Xeon 6975P-C).", "r²SCAN+rVV10 relaxation of a molecule in the DFT code, with the learned potential PET-MAD choosing the steps, 3 runs (6 to 9 atoms): 24 to 36 s each on 8 vCPUs (AMD EPYC).", "r²SCAN+rVV10 single point of a molecule in the DFT code, with a search for lower electronic states, 5 runs (6 to 9 atoms): 26 to 43 s each on 8 vCPUs (AMD EPYC).", "r²SCAN+rVV10 search for saddles and their ends in the DFT code, with the learned potential PET-MAD choosing the steps (141 atoms): 11,442 s on 16 vCPUs (AMD EPYC).", "rev-vdW-DF2 single point of a molecule in the DFT code, with a search for lower electronic states, 4 runs (6 to 9 atoms): 17 to 803 s each on 8 vCPUs (AMD EPYC, Intel Xeon).", "RPBE single point of a molecule in the DFT code, with a search for lower electronic states, 4 runs (6 to 9 atoms): 13 to 17 s each on 8 vCPUs (AMD EPYC).", "HSE06-D3(BJ) single point of a molecule in the DFT code, with a search for lower electronic states, 4 runs (6 to 9 atoms): 33 to 40 s each on 8 vCPUs (AMD EPYC).", "ωB97M-V single point of a molecule in the DFT code, with a search for lower electronic states, 2 runs (6 to 9 atoms): 161 to 1,034 s each on 8 vCPUs (Intel Xeon).", "rev-vdW-DF2 single point, with a search for lower electronic states, 4 runs (132 to 141 atoms): 56 to 107 s each on 16 vCPUs (AMD EPYC).", "RPBE single point, with a search for lower electronic states, 4 runs (132 to 141 atoms): 46 to 210 s each on 16 vCPUs (AMD EPYC, Intel Xeon).", "HSE06-D3(BJ) single point, with a search for lower electronic states, 3 runs (132 to 135 atoms): 23 to 28 s each on one H200.", "ωB97M-V single point, with a search for lower electronic states, 3 runs (132 to 135 atoms): 51 to 64 s each on one H200.", "rev-vdW-DF2 single points on 4 structures in the DFT code, with a search for lower electronic states (141 atoms): 398 s on 16 vCPUs (Intel Xeon).", "RPBE single points on 4 structures in the DFT code, with a search for lower electronic states (141 atoms): 288 s on 16 vCPUs (AMD EPYC).", "HSE06-D3(BJ) single points on 4 structures in the DFT code, with a search for lower electronic states (141 atoms): 94 s on one H100.", "ωB97M-V single points on 4 structures in the DFT code, with a search for lower electronic states (141 atoms): 253 s on one H100.", "r²SCAN+rVV10 force constants by finite differences in the DFT code, 5 runs (132 to 141 atoms): 227 to 1,476 s each on 16 vCPUs (AMD EPYC, Intel Xeon, Intel Xeon 6975P-C).", "r²SCAN+rVV10 force constants by finite differences in the DFT code, 2 runs (6 to 9 atoms): 254 to 1,307 s each on 8 vCPUs (Intel Xeon).", "search for bound states with the learned potential PET-MAD and D3(BJ) (141 atoms): 399 s on 16 vCPUs (AMD EPYC).", "HSE06-D3(BJ) single point, with a search for lower electronic states (141 atoms): 26 s on one H100.", "ωB97M-V single point, with a search for lower electronic states (141 atoms): 65 s on one H100.", "search for low forms with the learned potential PET-MAD and D3(BJ) (135 atoms): 1,176 s on 16 vCPUs (Intel Xeon).", "r²SCAN+rVV10 relaxation of a molecule in the DFT code, with the learned potential OrbMol-v2 choosing the steps, 2 runs (6 to 9 atoms): 19 to 20 s each on 16 vCPUs (AMD EPYC).", "a run of the DFT code that needed more memory, 2 runs (6 to 9 atoms): 49 to 50 s each on 8 vCPUs (AMD EPYC).", "ωB97M-V single point of a molecule in the DFT code, with a search for lower electronic states, 2 runs (6 to 9 atoms): 17 to 18 s each on one H200."]}